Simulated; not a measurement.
{"formula": "Si", "space_group": "Cmcm", "property": "point defect", "of": {"defect": "interstitial Li"}, "method": {"name": "HSE06 supercell at one k-point, with the atoms held where r²SCAN left them after a search in PBEsol, and corrected for its size", "program": "VASP 6.6.1, with our DFT code for the band gap and the permittivities, and pydefect 0.10.1 for the correction", "known_error": "This sort of defect wasn't checked systematically, but donors' levels deeper than 0.1 eV were 0.3 eV from measured ones on average, and anion vacancies' 0.5 eV."}, "notes": ["Only its likeliest places were calculated, so a lower one may have been missed. Only the nearest neighbours are listed, so longer bonds may be left out.", "A shallow level's depth isn't the hybrid's own, since the model takes its mass and permittivity from the study in r²SCAN."], "caution": "Some of these results are doubtful; see the notes after them.", "structure": {"cell": {"a": 3.83, "b": 10.719, "c": 12.685}, "sites": [["Si", "8f", 0, 0.0287, 0.0906], ["Si", "8f", 0, 0.2427, 0.0549], ["Si", "8f", 0, 0.4287, 0.1573]], "relaxed_in": "r²SCAN", "starting_structure": "a calculated one from the Materials Project"}, "values": {"host_band_gap_eV": 1.03, "stable_charges": [1, 0], "transition_levels": [{"charges": "+1/0", "above_valence_band_eV": 1.0, "below_conduction_band_eV": 0.03, "kind": "shallow donor"}]}, "measured": ["Measured on Si (Fd-3m): defect level below the conduction band 0.03 eV (for Li, interstitial donor).", "Measured on Si (Fd-3m): defect level below the conduction band 0.029 eV (for Li, donor, interstitial, ion-implanted, annealed 410 C).", "Measured on Si (Fd-3m): defect level below the conduction band 0.034 eV (for Li, donor, interstitial).", "Measured on Si (Fd-3m): defect level below the conduction band 31 meV (for Li, donor, interstitial).", "Measured on Si (Fd-3m): defect level below the conduction band 0.03381 eV (for Li, donor, interstitial)."], "ground_state": {"method": "r²SCAN", "program": "our DFT code", "energy_above_hull_meV_per_atom": 110, "magnetic_order": "none"}, "notes_on_the_results": {"notes": ["Charges from +1 to −1 were calculated, in a supercell of 60 atoms whose images lie 10.7 Å apart. There, at one mean-value k-point, away from Γ, VASP relaxed three defect structures with PBEsol, and then, with r²SCAN, the best at each charge that the defect held. A relaxation stops, often at its first step in the second functional, once it is predicted to gain under 4 meV more in the first or 8 meV in the second, and that gain is counted. One that runs out of steps may have up to 50 meV left. The size correction (after Kumagai and Oba) uses a static permittivity of 10.4 to 12.9 by axis.", "VASP then ran HSE06 on two of the defect's structures and on the perfect cell, with the atoms held. Those are the states that were stable in r²SCAN or might become so, and the hybrid hasn't tested any other charge. The valence-band top is the perfect cell's highest level, moved by r²SCAN's step from its k-point to the true top, and the gap of 1.0 eV is HSE06's by our DFT code.", "As the Fermi level rises through the gap, the defect's charge goes from +1 to 0. (+1/0) is shallow: no deeper state of its electron was found, and a hydrogen-like model with a calculated band mass of 0.3 free-electron masses binds it by roughly 0.031 eV. No negative state was found to be stable in the gap.", "Counting from the valence-band top, the study from r²SCAN's energies, in the same gap, has (+1/0) shallow, about 0.031 eV from the conduction-band bottom by a hydrogen-like model.", "At a charge of +1, it has 14 Si at 3.13 to 3.36 Å.", "In HSE06 some of the charge is in a band at a charge of 0, so that state is left out.", "These further numbers aren't settled. A state at a charge of 0 isn't counted, since some of the charge is in a band. If it is counted, then by HSE06's own states, at +1 and 0, (+1/0) lies 0.07 eV inside the conduction band. The energy of so spread an electron depends on the cell. At its one k-point, the perfect crystal's lowest empty level lies 0.45 eV above the conduction-band bottom, and the electron gains up to 0.10 eV by exchange with itself.", "The remaining notes are on the crystal's structure and ground state.", "Another structure of this formula, a measured one (COD 4104917) in space group Fd-3m, lies 110 meV per atom below the crystal.", "At its size, the gap in r²SCAN is typically 20 to 40% too narrow, by our tests, and can be under half the real one."]}, "run_times": {"this_property": ["Our DFT code, r²SCAN single point (12 atoms, 40 k-points): 6 s on 4 vCPUs (AMD EPYC).", "Our DFT code, HSE06 single point with band energies (12 atoms, 96 k-points, bands at 2 k-points): 2.2 min on 16 vCPUs (AMD EPYC).", "Our DFT code, r²SCAN single point with band energies (12 atoms, 96 k-points, bands at 4 k-points): 9 s on 4 vCPUs (AMD EPYC).", "Our DFT code, r²SCAN DFPT Γ-point phonons, permittivity and Born charges with their ground state (12 atoms, 180 k-points, 640-point k-mesh for the density and further k-points of its own for the field's response): 2.1 min on 16 vCPUs (AMD EPYC).", "pydefect, finite-size charge corrections, 4 runs: 2 to 4 s each on 4 vCPUs (Intel Xeon), summing to 10 s.", "Its runs, timed or not, include those on the perfect crystal, and the semilocal search for the defect's structures."]}}